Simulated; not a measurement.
{"formula": "KI", "space_group": "Fm-3m", "property": "the optical frequencies, with the atoms that move in each", "method": {"name": "lattice dynamics at Γ, starting from the crystal as relaxed in vdW-DF2", "program": "VASP 6.6.1", "run_in": "vdW-DF2", "as_run": ["VASP calculated the vibrations at Γ from displacements in vdW-DF2, for the relaxed crystal."], "in_general": "The harmonic frequencies at the zone centre of the primitive cell are calculated in the ground state's own method and magnetic order, for a metal or an insulator. They leave out the longitudinal shift, anharmonicity and the rest of the zone, so they can't show that a crystal is stable. Against 15 or more crystals' measurements, r²SCAN's and HSE06's highest frequency was typically 2 or 3% off, more if soft. Our DFT code gives the force constants, or VASP the forces on displaced atoms, from which our own scripts take them. The scripts impose the crystal's symmetry and the acoustic sum rule, and find the modes."}, "notes": ["VASP calculated the vibrations at Γ from displacements in vdW-DF2, for the relaxed crystal."], "structure": {"cell": {"a": 7.163}, "sites": [["K", "4a", 0, 0, 0], ["I", "4b", 0.5, 0.5, 0.5]], "relaxed_in": "vdW-DF2", "starting_structure": "a measured one from the Crystallography Open Database"}, "values": {"lowest_optical_vibration_at_Γ_in_cm⁻¹": 101, "highest_vibration_at_Γ_without_the_longitudinal_shift_in_cm⁻¹": 101}, "notes_on_the_results": {"notes": ["Optical vibrations at Γ in cm⁻¹: 101 (×3). Its kinetic energy is 76% K and 24% I. In a polar crystal these are the transverse frequencies.", "Each element's frequency in cm⁻¹, if one of its atoms moved in every primitive cell, all in step, with the other atoms held, as a root mean square over sites and directions: K 88 and I 49. The root mean square of all the frequencies at Γ, with the three acoustic ones as zero, is 72 cm⁻¹."]}, "run_times": {"this_calculation": ["VASP, vdW-DF2 forces in one displaced cell for Γ phonons, 2 runs (2 atoms, 5×5×5 k-mesh): 24 to 27 s each on 16 vCPUs (AMD EPYC)."]}}